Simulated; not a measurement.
{"material": "amorphous Si₄₃H₃₆N₂₁ at 2.066 g/cm³", "family": "covalent amorphous films", "design": {"base": "Si", "second": "H", "second_percent": 36, "third": "N", "third_percent": 21, "fourth": null, "fourth_percent": 0, "packing": 88}, "nominal_atomic_percent": {"H": 36.0, "N": 21.0, "Si": 43.0}, "method": "One cell of this glass, which learned potentials quenched from the melt and DFT then relaxed. One cell's values scatter about the glass's. Springs hindered gas molecules from forming while it was hot, and where there is Si they also hinder any O from bonding to C or H. The density is an input. So fast a quench leaves far more dangling bonds than a real film has, and the composition may really crystallise or unmix. VASP then calculated the cells in r²SCAN+rVV10 at one k-point, without spin. A cell counts as relaxed if no force is over 0.15 eV/Å. A learned potential proposes how the ions follow a strain or a field, and directions in which it slides are pinned. That can leave one cell's modulus a fifth too high. The moduli are Voigt's averages, an upper bound. Neighbours are counted within 0.4 Å of the sum of their covalent radii but not across four-membered rings, and their means are over the atoms other than hydrogen. The mean bond length averages each kind of bond's median, and leaves out bonds to hydrogen. The formation energy is from the elements' crystals and molecules, whose runs had their own cutoff and k-meshes, with no correction. The electrons' responses are plain r²SCAN's. The spectrum is of independent electrons on a finer mesh, with the empty bands raised by HSE06's shift. The index is at 633 nm, from ε∞ in a finite field, with that spectrum's dispersion. A defect's absorption can pull a cell's index below √ε∞.", "check_against_measurements": {"summary": "Against measurements on deposited films, at their measured densities, this method's mean error, and its root-mean-square error in a change, were: Young's modulus 15% high and 31% (9 cases, and 4 with no value); index 31% high and 76% (10 cases, and 7 with no value); dielectric constant κ 4% low and 23% (13 cases, and 1 with no value). Over amorphous materials of all sorts, they were 1% high and 2% for 50 bond lengths, and 1% high and 13% for 53 coordination numbers. The index did no better than predicting no change. No formation energy or thermal conductivity was compared.", "properties": {"Young's modulus": {"bar": "missed, with an error in a change of 31%, against a bar of 22% and 143% for predicting no change", "least_change_taken_as_resolved": "37%"}, "dielectric constant κ": {"bar": "missed, with an error in a change of 23%, against a bar of 15% and 40% for predicting no change", "least_change_taken_as_resolved": "27%"}, "mean bond length": {"bar": "missed, with an error in a change of 2.7% among films, against a bar of 2% and 22% for predicting no change", "least_change_taken_as_resolved": "4%"}, "mean coordination number": {"bar": "missed, with an error in a change of 13% (15% among films), against a bar of 10% and 69% for predicting no change", "least_change_taken_as_resolved": "17%"}}, "failed": {"refractive index": "an error in a change of 76%, against a bar of 3.5% and 18% for predicting no change"}}, "atoms_in_the_cell": {"H": 48, "N": 28, "Si": 58}, "density_g_per_cm3": 2.066, "youngs_modulus_gpa": 79.075, "mean_coordination": 3.686, "mean_bond_length_angstrom": 2.0, "formation_energy_ev_per_atom": -0.309, "pressure_gpa": 0.599, "bulk_modulus_gpa": 52.326, "shear_modulus_gpa": 31.677, "failures": [], "structure_from_the_learned_potential": {"cubic_cell_side_angstrom": 11.848, "positions_angstrom": {"H": [[3.997, 9.261, 10.349], [3.867, 11.361, 2.708], [7.884, 5.369, 0.148], [0.635, 5.787, 7.046], [3.877, 8.071, 8.423], [0.726, 2.023, 11.236], [6.473, 8.139, 1.506], [10.643, 0.787, 3.79], [0.676, 2.63, 4.004], [2.415, 4.198, 1.16], [8.01, 3.187, 11.088], [10.056, 8.991, 9.313], [3.469, 2.953, 3.116], [3.287, 11.099, 11.777], [5.952, 8.49, 7.964], [7.091, 7.886, 10.698], [11.841, 10.043, 9.22], [7.561, 1.384, 9.422], [8.221, 8.441, 2.853], [9.192, 7.163, 11.717], [2.798, 4.761, 6.636], [8.627, 5.007, 2.38], [2.894, 4.332, 4.176], [9.886, 3.146, 0.809], [4.882, 8.784, 5.498], [9.694, 5.292, 4.024], [11.243, 2.917, 8.348], [6.231, 10.017, 11.014], [5.259, 6.52, 7.062], [10.386, 6.268, 2.252], [1.245, 0.21, 9.753], [3.826, 11.386, 9.271], [5.221, 5.846, 8.864], [2.914, 1.877, 11.728], [7.608, 6.287, 8.319], [10.403, 5.942, 6.184], [9.445, 7.84, 3.917], [1.782, 1.879, 1.445], [3.912, 8.99, 0.88], [11.315, 1.64, 1.872], [0.455, 4.766, 5.002], [3.009, 4.649, 8.575], [7.017, 8.569, 5.432], [1.795, 0.59, 3.746], [9.354, 4.161, 8.186], [5.286, 9.348, 3.213], [7.49, 6.388, 9.934], [4.97, 7.075, 11.135]], "N": [[11.203, 10.206, 4.41], [0.506, 11.568, 0.431], [1.61, 9.082, 11.365], [1.241, 0.042, 3.1], [0.77, 9.269, 2.181], [10.706, 7.198, 1.986], [11.737, 6.87, 11.175], [0.447, 7.717, 4.4], [1.483, 6.339, 2.148], [11.219, 8.864, 6.978], [10.029, 4.715, 10.681], [7.833, 6.088, 5.772], [10.682, 9.286, 0.128], [1.408, 7.42, 8.961], [7.698, 5.718, 9.178], [2.0, 9.883, 4.836], [8.468, 8.288, 7.468], [3.155, 5.308, 4.236], [2.544, 7.355, 6.311], [2.477, 6.251, 11.386], [2.049, 9.787, 7.593], [9.538, 8.07, 4.904], [10.465, 6.542, 8.546], [3.246, 7.824, 3.703], [0.607, 4.774, 9.458], [5.028, 6.073, 6.184], [4.32, 6.241, 1.664], [5.929, 6.928, 3.809]], "Si": [[6.218, 2.997, 1.287], [8.246, 2.13, 4.246], [5.941, 6.595, 2.136], [10.411, 1.787, 7.837], [7.6, 9.35, 1.874], [6.061, 4.634, 9.064], [0.3, 0.658, 10.811], [3.064, 6.349, 2.872], [4.14, 6.026, 11.775], [3.394, 2.518, 10.484], [4.859, 8.278, 4.118], [0.394, 7.601, 2.658], [5.123, 3.92, 11.166], [4.886, 2.498, 3.183], [0.343, 6.145, 8.425], [4.293, 0.933, 9.047], [1.932, 3.721, 9.026], [9.981, 1.175, 10.111], [0.21, 0.401, 6.763], [1.528, 5.32, 0.73], [11.693, 5.119, 10.977], [2.399, 10.809, 6.221], [1.434, 7.497, 10.708], [7.892, 1.371, 1.836], [7.427, 9.341, 10.445], [9.351, 5.218, 5.472], [3.354, 5.858, 5.861], [7.188, 9.324, 8.095], [9.074, 9.977, 0.162], [6.518, 1.202, 8.377], [8.579, 0.327, 11.77], [1.593, 2.437, 7.02], [7.435, 4.969, 1.498], [3.881, 1.89, 6.958], [0.868, 10.313, 3.572], [5.91, 3.121, 7.183], [2.525, 8.141, 7.85], [10.521, 7.59, 0.305], [0.425, 9.851, 0.565], [8.133, 11.759, 5.038], [10.058, 8.176, 8.099], [9.485, 3.149, 11.232], [0.258, 3.316, 5.259], [6.328, 3.411, 4.813], [9.478, 5.258, 9.147], [0.348, 10.1, 7.795], [6.29, 5.744, 5.051], [8.176, 7.783, 5.857], [4.894, 0.185, 3.547], [9.8, 2.96, 5.792], [3.262, 9.641, 11.568], [7.05, 11.327, 2.974], [2.057, 8.17, 4.889], [11.071, 8.703, 5.229], [4.539, 11.775, 5.871], [0.73, 0.886, 1.708], [10.516, 11.694, 4.927], [6.712, 11.304, 6.866]]}}, "structure_relaxed_by_dft": {"cubic_cell_side_angstrom": 11.848, "positions_angstrom": {"H": [[3.965, 9.265, 10.345], [3.915, 11.327, 2.737], [7.781, 5.437, 0.044], [0.637, 5.757, 7.034], [3.884, 8.055, 8.436], [0.756, 2.009, 11.223], [6.418, 8.155, 1.488], [10.657, 0.811, 3.83], [0.616, 2.597, 4.092], [2.426, 4.181, 1.1], [8.001, 3.217, 11.132], [10.026, 8.95, 9.335], [3.445, 2.923, 3.116], [3.261, 11.131, 11.748], [5.938, 8.488, 7.948], [7.258, 7.762, 10.623], [11.815, 9.985, 9.225], [7.596, 1.553, 9.345], [8.177, 8.435, 2.837], [9.17, 7.145, 11.738], [2.793, 4.728, 6.648], [8.678, 5.119, 2.249], [2.853, 4.32, 4.161], [9.842, 3.181, 0.895], [4.895, 8.794, 5.519], [9.679, 5.248, 4.019], [11.206, 2.832, 8.372], [6.141, 9.766, 10.981], [5.26, 6.628, 6.996], [10.373, 6.275, 2.262], [1.203, 0.164, 9.775], [3.856, 11.404, 9.29], [5.218, 5.857, 8.856], [2.93, 1.884, 11.776], [7.641, 6.189, 8.208], [10.413, 5.994, 6.141], [9.452, 7.862, 3.878], [1.784, 1.886, 1.445], [3.893, 9.038, 0.893], [11.302, 1.639, 1.895], [0.444, 4.768, 5.014], [3.046, 4.646, 8.624], [7.015, 8.617, 5.411], [1.778, 0.575, 3.782], [9.386, 4.087, 8.233], [5.325, 9.35, 3.22], [7.484, 6.422, 9.806], [4.953, 7.12, 11.072]], "N": [[11.234, 10.194, 4.412], [0.5, 11.574, 0.454], [1.587, 9.095, 11.361], [1.253, 0.032, 3.103], [0.777, 9.259, 2.174], [10.731, 7.186, 1.975], [11.723, 6.887, 11.161], [0.459, 7.705, 4.395], [1.518, 6.338, 2.145], [11.206, 8.833, 6.974], [10.035, 4.716, 10.714], [7.836, 6.111, 5.756], [10.66, 9.301, 0.142], [1.408, 7.412, 8.948], [7.695, 5.681, 9.11], [2.051, 9.846, 4.799], [8.466, 8.295, 7.446], [3.184, 5.276, 4.228], [2.555, 7.33, 6.31], [2.475, 6.283, 11.391], [2.038, 9.769, 7.555], [9.542, 8.079, 4.87], [10.459, 6.512, 8.544], [3.281, 7.791, 3.717], [0.616, 4.777, 9.479], [5.034, 6.082, 6.169], [4.349, 6.283, 1.636], [5.946, 6.934, 3.797]], "Si": [[6.236, 3.028, 1.291], [8.28, 2.163, 4.246], [5.967, 6.645, 2.124], [10.352, 1.69, 7.886], [7.608, 9.42, 1.891], [6.046, 4.629, 9.035], [0.271, 0.651, 10.827], [3.103, 6.336, 2.869], [4.151, 6.062, 11.744], [3.39, 2.522, 10.521], [4.872, 8.289, 4.135], [0.412, 7.593, 2.658], [5.13, 3.938, 11.158], [4.874, 2.502, 3.178], [0.344, 6.134, 8.415], [4.325, 0.953, 9.084], [1.944, 3.719, 9.044], [9.934, 1.169, 10.186], [0.229, 0.362, 6.799], [1.549, 5.329, 0.727], [11.695, 5.14, 10.985], [2.372, 10.843, 6.18], [1.416, 7.514, 10.693], [7.919, 1.41, 1.822], [7.431, 9.254, 10.444], [9.351, 5.233, 5.475], [3.358, 5.826, 5.867], [7.183, 9.312, 8.103], [9.054, 10.012, 0.134], [6.531, 1.25, 8.361], [8.339, 0.298, 11.651], [1.545, 2.401, 7.085], [7.442, 5.033, 1.429], [3.839, 1.862, 6.975], [0.901, 10.294, 3.574], [5.842, 3.124, 7.148], [2.535, 8.143, 7.838], [10.506, 7.592, 0.302], [0.409, 9.859, 0.574], [8.205, 11.791, 5.095], [10.049, 8.153, 8.097], [9.48, 3.154, 11.302], [0.223, 3.327, 5.336], [6.332, 3.406, 4.802], [9.488, 5.221, 9.156], [0.343, 10.081, 7.799], [6.297, 5.74, 5.041], [8.176, 7.813, 5.823], [4.91, 0.191, 3.586], [9.747, 2.985, 5.895], [3.233, 9.664, 11.566], [7.089, 11.404, 3.022], [2.076, 8.15, 4.886], [11.079, 8.692, 5.222], [4.555, 11.737, 5.914], [0.729, 0.894, 1.731], [10.598, 11.697, 4.963], [6.754, 11.321, 6.885]]}}, "run_times": ["melt and quenches on learned NEPs in LAMMPS, and an anneal on PET-MAD-S 1.6, 6 runs (133 to 134 atoms): 3,921 to 7,629 s each on 4 vCPUs (AMD EPYC, Intel Xeon).", "r²SCAN+rVV10 relaxation in VASP, 6 runs (133 to 134 atoms): 614 to 2,273 s each on 16 vCPUs (AMD EPYC).", "r²SCAN response to a field in VASP, 4 runs (133 to 134 atoms): 770 to 3,996 s each on 16 vCPUs (AMD EPYC, Intel Xeon).", "r²SCAN+rVV10 force constants in VASP, 4 runs (133 to 134 atoms): 616 to 1,316 s each on 16 vCPUs (AMD EPYC, Intel Xeon).", "r²SCAN+rVV10 elastic constants in VASP, 6 runs (133 to 134 atoms): 1,033 to 2,643 s each on 16 vCPUs (AMD EPYC, Intel Xeon).", "HSE06 levels in VASP, 4 runs (133 to 134 atoms): 128 to 177 s each on 16 vCPUs (AMD EPYC, Intel Xeon).", "r²SCAN optical spectrum in VASP, 4 runs (133 to 134 atoms): 441 to 820 s each on 16 vCPUs (AMD EPYC, Intel Xeon)."]}